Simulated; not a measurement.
{"formula": "Hf3Ir2Sn3", "space_group": "P-62m", "property": "orbital make-up of the electronic states", "method": {"name": "r²SCAN, with Löwdin's projections of the states", "program": "our DFT code", "known_error": "In our tests on 61 crystals, our DFT code and VASP agreed within 0.05 eV on a centre and 1 point on a share nine times in ten, but another choice of orbitals often changes a share by 10 to 60% of itself, and typically moves a centre by 0.1 eV, or by 0.3 for an early metal's d and 0.7 for a metal's p."}, "notes": ["Our DFT code projects the states on free atoms' orbitals, made orthogonal by Löwdin's method, and our own script averages over energy, so counts and shares are approximate.", "A shell's centre is the mean energy of the middle 80% of its filled states, over all its element's atoms, and its marks are the means around their 10% and 90% points. Its count includes its share of the bonds, so a formally empty shell has one too.", "Energies are from the Fermi level, and states are counted down to −12 eV, or −17 for Hf 5d, Sn 5s and Sn 5p. A shell may have gaps between its marks, so its centre is a mean and needn't be a level. Weight in a distant band can pull a mark far out, and the centre too.", "Densities of states are of both spins, and are converged to about 5%, except beside narrow peaks and in dips. Those at the Fermi level are averaged over about 0.1 eV, so beside a steep edge they take in its tail.", "The rest of the states lies in shells that aren't named, such as most elements' outer s, or in no orbital, as between the atoms. Most metals' empty p shells aren't projected on, so their neighbours' counts and shares take in part of that weight.", "These states are calculated without spin–orbit coupling, which would split Hf 5d, Ir 5d and Sn 5p."], "structure": {"cell": {"a": 7.6, "c": 3.168}, "sites": [["Hf", "3f", 0.3919, 0, 0], ["Ir", "2d", "1/3", "2/3", 0.5], ["Sn", "3g", 0.7478, 0, 0.5]], "relaxed_in": "r²SCAN", "starting_structure": "a calculated one from the Alexandria database"}, "values": {"filled_shells": {"Hf 5d": {"electrons_per_atom": 3.1, "centre_eV": -3.18, "lower_mark_eV": -6.7, "upper_mark_eV": -0.7}, "Ir 5d": {"electrons_per_atom": 8.0, "centre_eV": -3.4, "lower_mark_eV": -5.0, "upper_mark_eV": -1.8}, "Sn 5s": {"electrons_per_atom": 1.3, "centre_eV": -8.14, "lower_mark_eV": -10.5, "upper_mark_eV": -2.8}, "Sn 5p": {"electrons_per_atom": 2.8, "centre_eV": -3.76, "lower_mark_eV": -7.5, "upper_mark_eV": -1.1}}, "states_at_the_fermi_level_per_eV_per_atom": 0.48, "mean_states_per_eV_per_atom_in_ranges_from_the_fermi_level": {"−1.5 to 0 eV": 0.42, "−0.3 to 0 eV": 0.49, "0 to 0.3 eV": 0.46, "0 to 1.5 eV": 0.59}, "shares_at_the_fermi_level_percent": {"Hf 5d": 48, "Ir 5d": 24, "Sn 5p": 18, "Sn 5s": 4, "the rest": 6}, "states_at_the_fermi_level_per_eV_per_atom_of_its_element": {"Hf 5d": 0.62, "Ir 5d": 0.47, "Sn 5s": 0.051, "Sn 5p": 0.23}}, "ground_state": {"method": "r²SCAN", "program": "our DFT code", "energy_above_hull_meV_per_atom": 77, "magnetic_order": "none"}, "notes_on_the_results": {"notes": ["Within 1.5 eV of the Fermi level the density of states, per eV and atom and averaged over about 0.1 eV, is highest (0.77) at +0.85 eV. Within 1.5 eV of the Fermi level it is lowest (0.27) at −1.10 eV."]}, "run_times": {"this_property": ["Our DFT code, r²SCAN single point with density of states (8 atoms, 396 k-points, 2,100-point k-mesh for the density of states): 85 s on 4 vCPUs (AMD EPYC)."]}}